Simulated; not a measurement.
{"formula": "La4AsP2N", "space_group": "Cmcm", "property": "electric field gradients and quadrupole couplings", "method": {"name": "r²SCAN+rVV10", "program": "dft", "known_error": "In our tests on 74 crystals, 83 quadrupole couplings of various elements lay typically 10% from the measured ones, and within 25% four times in five, though small ones can be far off."}, "notes": ["The gradients are for atoms at rest. Vzz is the tensor's principal value of largest size. A coupling is the size of eQVzz/h, for the isotope's tabulated quadrupole moment Q (Stone, IAEA, INDC(NDS)-0833, 2021). A site's number counts its element's sites in the structure's order."], "caution": "Some of these results are doubtful; see the notes after them.", "values": {"sites": {"La1": {"Vzz_1e21_V_per_m2": 29.9, "asymmetry": 0.07, "isotope": "139La", "quadrupole_coupling_size_MHz": 149, "highest_NQR_line_MHz": 31.9}, "La2": {"Vzz_1e21_V_per_m2": -15.9, "asymmetry": 0.35, "isotope": "139La", "quadrupole_coupling_size_MHz": 79.1, "highest_NQR_line_MHz": 16.7}, "La3": {"Vzz_1e21_V_per_m2": -16.0, "asymmetry": 0.17, "isotope": "139La", "quadrupole_coupling_size_MHz": 79.8, "highest_NQR_line_MHz": 17.0}, "As": {"Vzz_1e21_V_per_m2": 10.5, "asymmetry": 0.18, "Vzz_axis": "along c", "isotope": "75As", "quadrupole_coupling_size_MHz": 79.0, "highest_NQR_line_MHz": 39.7}, "P": {"Vzz_1e21_V_per_m2": 0.93, "asymmetry": 0.86}, "N": {"Vzz_1e21_V_per_m2": 0.76, "asymmetry": 0.54, "isotope": "14N", "quadrupole_coupling_size_MHz": 0.375, "highest_NQR_line_MHz": 0.331}}}, "structure": {"cell": {"a": 4.225, "b": 14.045, "c": 14.672}, "sites": [["La", "4a", 0, 0, 0], ["La", "4c", 0, 0.4348, 0.25], ["La", "8f", 0, 0.2631, 0.6303], ["As", "4c", 0, 0.1109, 0.25], ["P", "8f", 0, 0.3676, 0.0524], ["N", "4c", 0, 0.843, 0.25]], "relaxed_in": "r²SCAN+rVV10", "starting_structure": "a calculated one from the Alexandria database"}, "ground_state": {"method": "r²SCAN+rVV10", "program": "dft", "energy_above_hull_meV_per_atom": 115, "magnetic_order": "none"}, "notes_on_the_results": {"notes": ["By Löwdin's projections, As's p orbital along the axis of Vzz holds 1.33 electrons, and the two across it 1.38 each on average. These counts move charge from anions to cations, so they compare only between sites with like neighbours, and to about 0.03 electron. In our tests an imbalance of under 0.2 electron followed the gradient poorly.", "Where the asymmetry is near 1, Vzz's sign and axis say little.", "The remaining notes are on the crystal's structure and ground state.", "In r²SCAN+rVV10, a gap as narrow as this crystal's is often half the real one, or less."]}, "run_times": {"this_property": ["r²SCAN+rVV10 single point with electric field gradients (16 atoms, 96 k-points): 13 s on 16 vCPUs (AMD EPYC).", "r²SCAN+rVV10 single point (16 atoms, 96 k-points): 19 s on 16 vCPUs (AMD EPYC).", "Together these used 8.5 vCPU-minutes."]}}